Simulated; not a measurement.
{"formula": "Ti2Ge3", "space_group": "Cmce", "property": "electric field gradients and quadrupole couplings", "method": {"name": "r²SCAN", "program": "dft", "known_error": "In our tests on 74 crystals, 83 quadrupole couplings of various elements lay typically 10% from the measured ones, and within 25% four times in five, though small ones can be far off."}, "notes": ["The gradients are for atoms at rest. Vzz is the tensor's principal value of largest size. A coupling is the size of eQVzz/h, for the isotope's tabulated quadrupole moment Q (Stone, IAEA, INDC(NDS)-0833, 2021). A site's number counts its element's sites in the structure's order."], "caution": "Some of these results are doubtful; see the notes after them.", "structure": {"cell": {"a": 5.503, "b": 18.585, "c": 6.561}, "sites": [["Ti", "8e", 0.25, 0.1676, 0.25], ["Ti", "8f", 0, 0.0783, 0.5644], ["Ge", "8e", 0.25, 0.0255, 0.25], ["Ge", "8f", 0, 0.1224, 0.9326], ["Ge", "8f", 0, 0.2239, 0.5723]], "relaxed_in": "r²SCAN", "starting_structure": "a calculated one from the Open Quantum Materials Database"}, "values": {"sites": {"Ti1": {"Vzz_1e21_V_per_m2": -2.27, "asymmetry": 0.01, "Vzz_axis": "along a (towards a neighbouring Ti)", "isotope": "49Ti", "quadrupole_coupling_size_MHz": 13.6, "highest_NQR_line_MHz": 2.91}, "Ti2": {"Vzz_1e21_V_per_m2": 4.1, "asymmetry": 0.34, "Vzz_axis": "along a", "isotope": "49Ti", "quadrupole_coupling_size_MHz": 24.5, "highest_NQR_line_MHz": 5.19}, "Ge1": {"Vzz_1e21_V_per_m2": 21.3, "asymmetry": 0.02, "isotope": "73Ge", "quadrupole_coupling_size_MHz": 101, "highest_NQR_line_MHz": 16.8}, "Ge2": {"Vzz_1e21_V_per_m2": 23.7, "asymmetry": 0.54, "isotope": "73Ge", "quadrupole_coupling_size_MHz": 112, "highest_NQR_line_MHz": 18.3}, "Ge3": {"Vzz_1e21_V_per_m2": -18.1, "asymmetry": 0.44, "isotope": "73Ge", "quadrupole_coupling_size_MHz": 85.7, "highest_NQR_line_MHz": 14.1}}}, "ground_state": {"method": "r²SCAN", "program": "dft", "energy_above_hull_meV_per_atom": 124, "magnetic_order": "none"}, "notes_on_the_results": {"notes": ["At Ge1, Ge2 and Ge3, a coarser mesh of k-points may change the gradient by up to a quarter, or by 0.04 × 10²¹ V/m² where it is small."]}, "run_times": {"this_property": ["r²SCAN single point with electric field gradients, 2 runs (20 atoms): 13 s (270 k-points) and 23 s (576 k-points) on 16 vCPUs (AMD EPYC)."]}}